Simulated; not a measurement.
{"formula": "BaZrO3", "space_group": "I4/mcm", "property": "relaxed structure and formation energy", "method": {"name": "r²SCAN", "program": "our DFT code", "known_error": "On oxides and halides in our tests, it missed measured formation enthalpies by 0.07 eV per atom and volumes by 1% on average. Its competing phases and elements may have used one too. Put on one zero, their energies agreed within 0.13 meV per atom in nine of ten, but about one magnetic run in fifty ended in another state."}, "notes": ["A learned potential took the relaxation's first steps, and DFT finished it. No distortion of lower symmetry was looked for, except any that an order of spins or orbitals brings, so the crystal may be unstable against one.", "The hull is built from a list of measured and predicted phases of these elements, in the same method. Most of those were relaxed by a learned potential and then loosely by DFT, which in a few left the potential's cell as it was.", "In our tests the cohesive energies of 22 transition metals missed by 0.4 eV per atom on average, and a compound carries its elements' errors in proportion.", "A label such as O1 counts that element's sites, in the structure's order.", "The formation energy is relative to bcc Ba, ω-Zr (lower in r²SCAN than its usual form) and O₂ molecules.", "The gap in r²SCAN is typically 20 to 30% too narrow, by our tests."], "values": {"formation_energy_eV_per_atom": -3.596, "energy_above_hull_meV_per_atom": 0, "cohesive_energy_eV_per_atom": 6.85, "band_gap_eV": 3.74, "gap_is_direct": true, "least_direct_gap_eV": 3.74, "density_g_per_cm3": 6.18, "volume_Å3_per_atom": 14.87, "magnetic_order": "none", "dimensions_of_bonding": 3, "is_polar": false, "nearest_neighbours_Å": {"Zr–O": 2.1, "Ba–O": 2.93}, "neighbours": {"Ba": "12 O (4 at 2.93, 4 at 2.97 and 4 at 3.02 Å) [BaO₁₂ cuboctahedron]", "Zr": "6 O at 2.10 Å [ZrO₆ octahedron]", "O1": "2 Zr at 2.10 Å (180° apart) and 4 Ba at 2.97 Å", "O2": "2 Zr at 2.10 Å (177° apart) and 4 Ba (2 at 2.93 and 2 at 3.02 Å)"}, "shortest_distances_of_other_pairs_Å": {"Ba–Zr": 3.64}, "lowest_mixture_of_other_formulas": [{"formula": "Ba4Zr3O10", "space_group": "I4/mmm", "share_of_atoms": 0.85, "formation_energy_eV_per_atom": -3.509, "structure_is_from": "Alexandria"}, {"formula": "ZrO2", "space_group": "P2_1/c", "share_of_atoms": 0.15, "formation_energy_eV_per_atom": -3.742, "structure_is_from": "the Materials Project"}], "energy_above_that_mixture_meV_per_atom": -52}, "measured": ["Measured at an unlisted temperature, in space group Pm-3m: a = 4.191 Å (Levin et al., Journal of Solid State Chemistry 175, 170, 2003; COD 1532743). The relaxed volume is 1.0% larger. The relaxed crystal is less symmetric than the measured one: its atoms are displaced by up to 0.06 Å. The measured crystal has half as many atoms in its primitive cell.", "The measured enthalpy of formation is −3.689 eV per atom, at room temperature, for the crystal whose published structure has space group Pm-3m (quoted by Friedrich et al., arXiv:1811.08952, 2018).", "The measured optical gap is 4.76 eV, assuming an indirect gap, at an unstated temperature, from a Tauc plot of transmission, on a single crystal, for the crystal whose published structure has space group Pm-3m (Xin et al., CrystEngComm, 2019).", "The measured isotropic shear modulus is 97.2 GPa, at 298 K, on a 96% dense polycrystal, for the crystal whose published structure has space group Pm-3m (Goretta et al., Physica C: Superconductivity, 1998).", "The measured isotropic Young's modulus is 240.5 GPa, at 298 K, on a 96% dense polycrystal, for the crystal whose published structure has space group Pm-3m (Goretta et al., Physica C: Superconductivity, 1998).", "The measured isotropic Poisson's ratio is 0.237, at 298 K, on a 96% dense polycrystal, for the crystal whose published structure has space group Pm-3m (Goretta et al., Physica C: Superconductivity, 1998).", "The measured Debye temperature is 544 K, by ultrasonic pulse echo, for the crystal whose published structure has space group Pm-3m (quoted by Knight, Journal of Materials Science, 2020).", "The measured melting point is 2923 K, for the crystal whose published structure has space group Pm-3m (assessed by Kracek, U.S. Geological Survey Bulletin 1144-D, 1963).", "The measured heat capacity is 21.4 J/(K·mol of atoms), at 298 K, by adiabatic calorimetry, for the crystal whose published structure has space group Pm-3m (Ahrens and Maier, Thermochimica Acta, 2006).", "The measured standard entropy is 25.1 J/(K·mol of atoms), at 298 K, by adiabatic calorimetry, for the crystal whose published structure has space group Pm-3m (Ahrens and Maier, Thermochimica Acta, 2006).", "The measured mean linear thermal expansion is 7.13 × 10⁻⁶/K, from 295 to 1,150 K, by x-ray diffraction, on a powder, for the crystal whose published structure has space group Pm-3m (Jacob and Waseda, Metallurgical and Materials Transactions B, 1995).", "The measured thermal conductivity of the lattice is 7.5 W/(m K), at 300 K, by the flash method, on a single crystal, for the crystal whose published structure has space group Pm-3m (Tachibana et al., Applied Physics Express, 2024).", "The measured highest infrared-active phonon that isn't an LO mode is 516 cm⁻¹, at room temperature, by infrared reflectivity, on a single crystal, for the crystal whose published structure has space group Pm-3m (Gim et al., arXiv:2206.14042, 2022).", "The measured static permittivity is 36, by dielectric measurements, on a polycrystal, for the crystal whose published structure has space group Pm-3m (Levin et al., Journal of Solid State Chemistry, 2003).", "The measured isotropic chemical shift of its O atoms is 376 ppm, relative to liquid water, for the crystal whose published structure has space group Pm-3m (quoted by de Wijs et al., arXiv:1609.03770, 2016).", "A measured enthalpy of formation is usually for about 298 K, and from the elements in their standard states. It includes zero-point motion and the heat that the compound and its elements take up from 0 K, which a calculated formation energy leaves out.", "Measured on BaZrO3 (perovskite, Pm-3m): band gap 5.0 eV (powder, optical spectroscopy).", "Measured on BaZrO3 (cubic perovskite, Pm-3m): band gap 5.3 eV.", "Measured on BaZrO3 (Pm-3m): density 6.26 g/cm³ (pycnometry).", "Measured on BaZrO3 (cubic perovskite, Pm-3m): density 6.24 g/cm³.", "Measured on BaZrO3 (Pm-3m): formation enthalpy -1780 kJ/mol (298 K, Barin's thermochemical tables).", "Measured on BaZrO3 (cubic perovskite, Pm-3m): formation enthalpy -1779 kJ/mol (powder, 298.15 K, bomb calorimetry).", "Measured on BaZrO3 (cubic perovskite, Pm-3m): smallest direct gap 4.86 eV (UV-visible transmittance).", "Measured on BaZrO3 (cubic perovskite, Pm-3m): smallest direct gap 4.89 eV (UV-visible transmittance).", "Measured on BaZrO3 (Pm-3m): volume 14.73 Å³/atom (diffraction)."], "structure": {"cell": {"a": 5.946, "c": 8.412}, "sites": [["Ba", "4b", 0, 0.5, 0.25], ["Zr", "4c", 0, 0, 0], ["O", "4a", 0, 0, 0.25], ["O", "8h", 0.2429, 0.7429, 0]], "relaxed_in": "r²SCAN", "before_relaxation": {"source": "a calculated one from the Materials Project", "space_group": "I4/mcm", "cell": {"a": 5.954, "c": 8.428}, "sites": [["Ba", "4b", 0, 0.5, 0.25], ["Zr", "4c", 0, 0, 0], ["O", "4a", 0, 0, 0.25], ["O", "8h", 0.2394, 0.7394, 0]]}}, "repeats": [{"of": "relaxation and ground state", "report": ["VASP relaxed BaZrO₃ again in r²SCAN, from our DFT code's structure but with its own starting spins, with VASP's own PAW files and energies of the elements. Our DFT code's values are in brackets.", "It has space group I4/mcm, with a = 5.946 Å (5.946 Å), c = 8.413 Å (8.412 Å), and no atom shifted by more than 0.002 Å within the cell.", "Formation energy: −3.605 eV per atom (−3.596).", "Volume: 14.87 Å³ per atom (14.87).", "Gap: 3.73 eV (3.74)."], "run_times": {"this_calculation": ["The learned potential PET-OMat, finite-difference Hessian to precondition DFT's relaxation, 2 runs (10 atoms): 7 to 11 s each on 4 vCPUs (Intel Xeon)."]}}], "notes_on_the_results": {"notes": ["Another structure of this formula, in space group Pm-3m, is level with the crystal, and has nearly the same volume.", "The relaxed crystal is itself among the listed phases, one from the Materials Project, and the Materials Project or the COD lists a sample in its space group.", "No moments survive from a start with parallel spins.", "The band gap is direct, at Γ."]}, "run_times": {"relaxation_and_ground_state": ["Our DFT code, r²SCAN single point (10 atoms, 75 k-points, spin-polarised): 8 s on 4 vCPUs (AMD EPYC).", "Our DFT code, r²SCAN relaxation, 2 runs (10 atoms): 10 s (245 k-points, 2 steps) and 16 s (75 k-points, 10 steps) on 4 vCPUs (AMD EPYC).", "Our DFT code, r²SCAN single point with band energies, 2 runs (10 atoms, 75 k-points): 4 s (bands at 3 k-points) and 9 s (bands at 59 k-points) on 4 vCPUs (AMD EPYC).", "Together these used 3.1 vCPU-minutes."]}}